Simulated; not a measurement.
{"formula": "Ba2LuCu3O7", "space_group": "Pmmm", "property": "magnetic moments under pressure", "method": {"name": "r²SCAN, from cells of slightly less and more volume with the shape and atoms relaxed, at 0 K", "program": "dft", "known_error": "In our tests of r²SCAN on three strongly magnetic metals, the net moment's fall with pressure was within 12% of the measured one in two of them, but three times too small in YFe₂, and in 29 crystals whose d ln m/d ln V was 1 or more, another meta-GGA found no magnetic order in half, and typically differed by a factor of two in the rest."}, "notes": ["The remaining notes are on the crystal's structure and ground state.", "Without a U, r²SCAN can turn an insulating oxide or halide with moments into a metal.", "r²SCAN can give a metal moments that are too large, or that the real one lacks, and can choose the wrong order."], "values": {"log_moment_slope_with_log_volume": 0.04, "hydrostatic_bulk_modulus_GPa": 120}, "structure": {"cell": {"a": 3.798, "b": 3.856, "c": 11.611}, "sites": [["Ba", "2q", 0, 0, 0.317], ["Lu", "1a", 0, 0, 0], ["Cu", "1h", 0.5, 0.5, 0.5], ["Cu", "2t", 0.5, 0.5, 0.1428], ["O", "1d", 0.5, 0, 0.5], ["O", "2r", 0, 0.5, 0.1188], ["O", "2s", 0.5, 0, 0.1193], ["O", "2t", 0.5, 0.5, 0.3405]], "relaxed_in": "r²SCAN", "starting_structure": "a calculated one from the Materials Project"}, "ground_state": {"method": "r²SCAN", "program": "dft", "energy_above_hull_meV_per_atom": 21, "magnetic_order": "antiferromagnetic"}, "notes_on_the_results": {"notes": ["With 2% less and more volume (steps of 0.02 in ln V), and the shape and atoms relaxed, in the same magnetic order, the pressure changes by +2.58 and −2.24 GPa, which is a bulk modulus of 120 GPa. Each 1% of volume changes a by 0.22%, b by 0.19% and c by 0.59%.", "The integral of the spin density's size, which is 0.09 μB per atom, changes by −0.03% when squeezed and by +0.12% when stretched, so d ln m/d ln V is 0.04."]}, "run_times": {"this_property": ["r²SCAN relaxation in a fixed cell, 6 runs (26 atoms, 243 k-points, spin-polarised): from 82 s to 1.8 min (both of those: 4 steps) on 16 vCPUs (AMD EPYC), summing to 9.0 min."]}}